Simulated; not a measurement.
{"formula": "Rb4Cd3Cl10", "space_group": "I4/mmm", "property": "spin–orbit splittings at the band edges", "method": {"name": "r²SCAN with spin–orbit coupling", "program": "dft", "known_error": "In our tests on 11 semiconductors with no atom heavier than tellurium, r²SCAN's split-off energies were typically 5% under the measured ones (in Carrier and Wei, arXiv:cond-mat/0403409), while its gaps are usually too narrow, and its spin splittings have had only one test against measurement (Sakano et al., arXiv:1205.3005)."}, "notes": ["The bands, and so the gap, were made self-consistent with spin–orbit coupling, with no atom moved.", "The crystal has an inversion, which with time reversal keeps every level twofold, so no band's spins are split.", "Coordinates of k are in the reciprocal axes of the conventional cell.", "The remaining notes are on the crystal's structure and ground state.", "The gap of a halide in r²SCAN+rVV10 is typically 25 to 35% too narrow, by our tests."], "structure": {"cell": {"a": 5.178, "c": 36.59}, "sites": [["Rb", "4e", 0, 0, 0.3006], ["Rb", "4e", 0, 0, 0.4316], ["Cd", "2a", 0, 0, 0], ["Cd", "4e", 0, 0, 0.1428], ["Cl", "4c", 0, 0.5, 0], ["Cl", "4e", 0, 0, 0.0707], ["Cl", "4e", 0, 0, 0.2127], ["Cl", "8g", 0, 0.5, 0.1384]], "relaxed_in": "r²SCAN+rVV10", "starting_structure": "a calculated one from the Alexandria database"}, "values": {"r²SCAN_gap_without_the_coupling_eV": 2.91, "r²SCAN_gap_with_the_coupling_eV": 2.91, "valence_top_at": "zone-boundary point k = (0.5, 0.5, 0)", "conduction_bottom_at": "Γ", "valence_spin_splitting_meV": 0, "valence_spin_splitting_coefficient_α_eV_Å": 0, "conduction_spin_splitting_meV": 0, "conduction_spin_splitting_coefficient_α_eV_Å": 0}, "ground_state": {"method": "r²SCAN+rVV10", "program": "dft", "energy_above_hull_meV_per_atom": 17, "magnetic_order": "none"}, "notes_on_the_results": {"notes": ["Without the coupling, neither edge is a threefold level that lies clear of the other bands, so no split-off energy is given."]}, "run_times": {"this_property": ["r²SCAN single point, 2 runs (17 atoms): 6 s (25 k-points) and 11 s (81 k-points) on 4 vCPUs (AMD EPYC).", "r²SCAN single point with band energies (17 atoms, 25 k-points, bands at 30 k-points): 8 s on 16 vCPUs (AMD EPYC).", "r²SCAN single point with band energies (17 atoms, 25 k-points, bands at 12 k-points): 12 s on 4 vCPUs (AMD EPYC).", "r²SCAN+SOC single point with band energies (17 atoms, 25 k-points, with a search for the band edges over many further k-points): 17 s on 16 vCPUs (Intel Xeon).", "Together these used 8.6 vCPU-minutes."]}}